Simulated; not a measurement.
{"formula": "NaPb", "space_group": "I4_1/acd", "property": "band gap", "method": {"name": "HSE06, without phonons or spin–orbit coupling, but for the values that name the coupling", "program": "our DFT code", "known_error": "In our tests on 27 semiconductors to which it gave under 1 eV, HSE06 missed the measured gap by 0.2 eV on average."}, "notes": ["HSE06's band edges were sought on its k-mesh, at points where the ground state's bands lie at or near their edges, and where its own levels pointed to a narrower gap. So a place that symmetry doesn't fix is usually taken from those bands, and is only rough.", "The change that spin–orbit coupling makes to the gap is from HSE06 made self-consistent with it.", "In our tests on 16 gaps under 4 eV, HSE06 with the coupling was 0.2 eV narrower than measured on average, and it can be 1 eV narrower in an ionic crystal.", "Coordinates of k are in the reciprocal axes of the conventional cell."], "caution": "The crystal's structure or ground state is in some doubt; see the notes after the results.", "values": {"band_gap_eV": 0.27, "gap_type": "indirect", "valence_top_at": "near k = (0, 0, 0.95)", "conduction_bottom_at": "zone-boundary point k = (0.5, 0.5, 0)", "least_direct_gap_eV": 0.35, "least_direct_gap_at": "near k = (0, 0, 0.95)", "band_gap_with_spin_orbit_eV": 0.34, "least_direct_gap_with_spin_orbit_eV": 0.44}, "structure": {"origin_choice": 2, "cell": {"a": 10.589, "c": 17.844}, "sites": [["Na", "16e", 0.117, 0, 0.25], ["Na", "16f", 0.1283, 0.3783, 0.125], ["Pb", "32g", 0.0697, 0.1193, 0.4381]], "relaxed_in": "r²SCAN", "starting_structure": "a measured one from the Crystallography Open Database"}, "ground_state": {"method": "r²SCAN", "program": "our DFT code", "energy_above_hull_meV_per_atom": 0, "band_gap_eV": 0.29, "band_gap_with_spin_orbit_eV": 0.35, "magnetic_order": "none"}, "notes_on_the_results": {"notes": ["The coupling changes the ground state's gap by at most a third, and on average narrows its direct gaps by under a third of the least one, so the bands are taken not to be inverted by it.", "The remaining notes are on the crystal's structure and ground state.", "Only estimates put some other structures of this formula higher, so one may still be lower. They rest partly on stored DFT results in ABINIT's r²SCAN and our DFT code's r²SCAN, shifted by a fit to the scale of our DFT code's r²SCAN, and partly on a structure that a learned potential relaxed, and DFT didn't.", "The ground state's band edges weren't searched for again with spin–orbit coupling, so its gap with that may be too wide."]}, "run_times": {"this_property": ["Our DFT code, HSE06 single point with band energies, 8 runs (32 atoms): from 46 s (2×2×2 k-mesh, bands at 6 k-points) to 82 s (16 k-points, bands at 6 k-points) on 32 vCPUs, summing to 8.8 min.", "Our DFT code, HSE06+SOC single point with band energies, 4 runs (32 atoms, 16 k-points): from 11 min (bands at 1 k-point) to 41 min (bands at 6 k-points) on 8 vCPUs (Intel Xeon), summing to 2.0 h.", "Together these used 20 vCPU-hours."]}}